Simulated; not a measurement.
{"formula": "K3CaF6", "space_group": "P2_1/c", "property": "orbital make-up of the electronic states", "method": {"name": "r²SCAN, with Löwdin's projections of the states", "program": "our DFT code", "known_error": "In our tests on 61 crystals, our DFT code and VASP agreed within 0.05 eV on a centre and 1 point on a share nine times in ten, but another choice of orbitals often changes a share by 10 to 60% of itself, and typically moves a centre by 0.1 eV, or by 0.3 for an early metal's d and 0.7 for a metal's p."}, "notes": ["Our DFT code projects the states on free atoms' orbitals, made orthogonal by Löwdin's method, and our own script averages over energy, so counts and shares are approximate.", "A shell's centre is the mean energy of the middle 80% of its filled states, over all its element's atoms, and its marks are the means around their 10% and 90% points. Its count includes its share of the bonds, so a formally empty shell has one too.", "What a shell has below the lowest energy that is counted, as in the 2s bands of N, O and F, is left out, so its count can be short.", "Energies are from the Fermi level, and states are counted down to −12 eV, or −17 for K 3p. A shell may have gaps between its marks, so its centre is a mean and needn't be a level. Weight in a distant band can pull a mark far out, and the centre too.", "Densities of states are of both spins, and are converged to about 5%, except beside narrow peaks and in dips. Those at the Fermi level are averaged over about 0.1 eV, so beside a steep edge they take in its tail.", "The empty d shell of K isn't projected on, though those of Ca, Sr and Ba are. So the other atoms' figures take in part of that weight, and can read up to about a fifth higher than they would beside one of those three.", "The rest of the states lies in shells that aren't named, such as most elements' outer s, or in no orbital, as between the atoms. Most metals' empty p shells aren't projected on, so their neighbours' counts and shares take in part of that weight.", "The empty d shell of Ca is projected on for the shares, and not for the counts.", "The d shell of Ca is wide enough to take in part of the neighbours' states, so its weight at the Fermi level can be too high.", "The remaining notes are on the crystal's structure and ground state.", "r²SCAN can give a metal moments that are too large, or that the real one lacks, and can choose the wrong order."], "caution": "The crystal's structure or ground state is in some doubt; see the notes after the results.", "structure": {"cell": {"a": 6.481, "b": 6.669, "c": 10.624, "beta": 126.46}, "sites": [["K", "2a", 0, 0, 0], ["K", "4e", 0.2686, 0.0556, 0.7503], ["Ca", "2d", 0.5, 0, 0.5], ["F", "4e", 0.1291, 0.0835, 0.2761], ["F", "4e", 0.3069, 0.698, 0.0733], ["F", "4e", 0.3939, 0.2329, 0.0821]], "relaxed_in": "r²SCAN", "starting_structure": "a calculated one from the Alexandria database"}, "values": {"filled_shells": {"K 3p": {"electrons_per_atom": 6.0, "centre_eV": -9.43, "lower_mark_eV": -9.6, "upper_mark_eV": -9.3}, "F 2p": {"electrons_per_atom": 5.7, "centre_eV": -0.89, "lower_mark_eV": -1.5, "upper_mark_eV": -0.4}}, "states_at_the_fermi_level_per_eV_per_atom": 1.03, "mean_states_per_eV_per_atom_in_ranges_from_the_fermi_level": {"−1.5 to 0 eV": 2.18, "−0.3 to 0 eV": 0.66, "0 to 0.3 eV": 0.32, "0 to 1.5 eV": 0.063}, "shares_at_the_fermi_level_percent": {"F 2p": 99, "the rest": 1}, "states_at_the_fermi_level_per_eV_per_atom_of_its_element": {"Ca 3d": 0.029, "F 2p": 1.7}}, "ground_state": {"method": "r²SCAN", "program": "our DFT code", "energy_above_hull_meV_per_atom": 93, "magnetic_order": "ferromagnetic", "kind_of_order_is_decided_in_this_method": false}, "notes_on_the_results": {"notes": ["Within 1.5 eV of the Fermi level the density of states, per eV and atom and averaged over about 0.1 eV, is highest (3.55) at −0.60 eV. It stays above half of that from −1.33 to −0.43 eV. Within 1.5 eV of the Fermi level it is lowest (0.000) at the upper end of that range.", "The remaining notes are on the crystal's structure and ground state.", "The magnetic order is undecided, since the lowest states are too close to rank with confidence.", "The crystal's carriers and moments are those of holes in its anions' p bands. A functional without exact exchange spreads such holes too far, and so can a hybrid on the same symmetric structure. A real crystal would probably trap them, on single anions or in bonds between two, and not be a magnetic metal."]}, "run_times": {"this_property": ["Our DFT code, r²SCAN single point with density of states, 2 runs (20 atoms, 144 k-points, 800-point k-mesh for the density of states, spin-polarised): 2.7 to 3.5 min each on 16 vCPUs.", "Of these, the runs added for the analysis of the shells (methods run: r²SCAN) used 43 vCPU-minutes.", "Of these, the runs added for the analysis of the Fermi level (methods run: r²SCAN) used 55 vCPU-minutes.", "A calculation may also rest on runs that weren't added for it."]}}